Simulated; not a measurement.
{"formula": "Bi4SnSe7", "space_group": "P-3m1", "property": "Bader charges", "method": {"name": "r²SCAN+rVV10, with Bader's analysis of the density", "program": "our DFT code", "known_error": "In our tests on over 100 crystals, our DFT code's and VASP's mean charges of an element differed by 0.01 e in the median, and by about 0.3 e at most, in perchlorates, where our DFT code's match a calculation with all the electrons."}, "notes": ["Sites are numbered by element in the order of the structure's list, and are given only where an element's atoms differ by 0.05 e or more.", "A Bader charge is not an oxidation state: in a salt it's usually smaller, and in an alloy it also counts how the atoms share the space.", "Our own script averages the atoms' charges, and gives any maximum of the density on a bond between two like atoms of a non-metal or metalloid to those atoms.", "The values leave out spin–orbit coupling.", "The remaining notes are on the crystal's structure and ground state.", "Without spin–orbit coupling, the gap in r²SCAN+rVV10 of a compound of Pb, Bi or Po can be far wider than the real one, as it is in PbTe and Bi₂Te₃.", "With spin–orbit coupling a gap in r²SCAN+rVV10 is usually too narrow, so it needn't be nearer the real one than the gap without."], "values": {"mean_charges_e": {"Bi": 1.1, "Sn": 0.96, "Se": -0.76}, "charges_of_unlike_sites_e": {"Se1": -0.9, "Se2": -0.65, "Se3": -0.66, "Se4": -0.91}, "mean_basin_volumes_Å3": {"Bi": 24.4, "Sn": 23.0, "Se": 32.0}}, "structure": {"cell": {"a": 4.157, "c": 23.003}, "sites": [["Bi", "2d", "1/3", "2/3", 0.1612], ["Bi", "2d", "1/3", "2/3", 0.4162], ["Sn", "1a", 0, 0, 0], ["Se", "1b", 0, 0, 0.5], ["Se", "2c", 0, 0, 0.2281], ["Se", "2d", "1/3", "2/3", 0.6511], ["Se", "2d", "1/3", "2/3", 0.9236]], "relaxed_in": "r²SCAN+rVV10", "starting_structure": "a calculated one from the Alexandria database"}, "ground_state": {"method": "r²SCAN+rVV10", "program": "our DFT code", "energy_above_hull_meV_per_atom": 6, "magnetic_order": "none"}, "run_times": {"this_property": ["Our DFT code, r²SCAN+rVV10 single point with Bader charges (12 atoms, 144 k-points): 35 s on 4 vCPUs (AMD EPYC)."]}}